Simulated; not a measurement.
{"formula": "Ba2MgSn3", "space_group": "Cm", "property": "Mössbauer parameters", "of": {"nucleus": "119Sn"}, "method": {"name": "r²SCAN", "program": "dft", "known_error": "In our tests its isomer shifts missed 27 measured ones by 0.12 mm/s on average, and its splittings were typically a quarter off, and too large for tin(II)."}, "notes": ["The parameters are for atoms at rest. Velocities are for the γ ray of 23.87 keV. The splitting has the sign of eQVzz, for the excited level's tabulated quadrupole moment Q of −132 mb (Stone, IAEA, INDC(NDS)-0833, 2021). A site's number counts its element's sites in the structure's order.", "The isomer shift is against CaSnO₃ or SnO₂, from the density at the nucleus by a straight line that is fitted to the measured shifts of 27 sites. How well it ranks similar crystals hasn't been tested.", "Spin–orbit coupling is left out, which can move the gradients at and beside Sn. In our tests it moved some heavy elements' by next to nothing, and Bi's in Bi₂Se₃ by over half.", "Where the asymmetry is near 1, the signs and Vzz's axis say little."], "caution": "The crystal's structure or ground state is in some doubt; see the notes after the results.", "structure": {"cell": {"a": 13.345, "b": 4.881, "c": 8.41, "beta": 129.14}, "sites": [["Ba", "2a", 0, 0, 0], ["Ba", "2a", 0.4908, 0, 0.476], ["Mg", "2a", 0.2321, 0, 0.898], ["Sn", "2a", 0.2184, 0, 0.5497], ["Sn", "2a", 0.727, 0, 0.0526], ["Sn", "2a", 0.7979, 0, 0.4586]], "relaxed_in": "r²SCAN", "starting_structure": "a calculated one from the Alexandria database"}, "values": {"sites": {"Sn1": {"isomer_shift_mm_per_s": 2.01, "quadrupole_splitting_mm_per_s": 1.51, "Vzz_1e21_V_per_m2": 15.8, "asymmetry": 0.98}, "Sn2": {"isomer_shift_mm_per_s": 1.88, "quadrupole_splitting_mm_per_s": -1.32, "Vzz_1e21_V_per_m2": 15.8, "asymmetry": 0.24, "Vzz_axis": "towards a neighbouring Sn"}, "Sn3": {"isomer_shift_mm_per_s": 2.21, "quadrupole_splitting_mm_per_s": 0.75, "Vzz_1e21_V_per_m2": -8.92, "asymmetry": 0.28, "Vzz_axis": "at 72° to its shortest bond (to Sn)"}}, "mean_isomer_shift_mm_per_s": 2.03}, "ground_state": {"method": "r²SCAN", "program": "dft", "energy_above_hull_meV_per_atom": 58, "magnetic_order": "none"}, "notes_on_the_results": {"notes": ["At Sn1 the asymmetry is so near 1 that the quadrupole splitting and Vzz have no sign.", "By Löwdin's projections, Sn1's valence shell holds 1.44 s and 3.14 p electrons, of which the p orbital along the axis of Vzz holds 0.85 electrons, and the two across it 1.15 each on average; Sn2's valence shell holds 1.47 s and 3.48 p electrons, of which the p orbital along the axis of Vzz holds 0.95 electrons, and the two across it 1.26 each on average; Sn3's valence shell holds 1.40 s and 2.68 p electrons, of which the p orbital along the axis of Vzz holds 1.03 electrons, and the two across it 0.83 each on average. These counts move charge from anions to cations, so they compare only between sites with like neighbours, and to about 0.03 electron. In our tests such counts followed large changes of a gradient, but not always those of about 10%. In a few test crystals an s electron was worth about +3.6 mm/s of shift, and a p electron −0.4.", "The remaining notes are on the crystal's structure and ground state.", "The ground state's bands, in r²SCAN, touch or overlap only slightly, and that functional can close a real gap."]}, "run_times": {"this_property": ["r²SCAN single point with electric field gradients, 2 runs (6 atoms): 18 s (864 k-points) and 42 s (1,944 k-points) on 16 vCPUs (AMD EPYC).", "r²SCAN single point (6 atoms, 400 k-points): 44 s on 4 vCPUs (AMD EPYC).", "Together these used 19 vCPU-minutes."]}}